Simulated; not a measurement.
{"series": "Core levels of the products of the adsorption of SiMe3Cl on bare TiO₂ and SrTiO₃", "what_changes": "the form and face", "about": "These values are gathered from the members' own records, and the series may have further members that aren't given here. A pair of members is compared in the methods that have both. The methods disagree on it if two put it in opposite orders, each by more than any stated margin, and it's otherwise too close to tell if one is within that margin. Signs are counted likewise. A percentage is null where the mean size is within the margin. Agreement between methods doesn't show that they're right.", "quantities": [{"quantity": "Si 2p3/2 binding energy from the clean face's vacuum level, in eV", "methods_and_checks": ["Plane-wave PAW DFT in VASP 6.6.1, as the difference of total energies with and without a core hole, corrected on a surface for the hole's periodic images. Each functional takes the same structure, which r²SCAN+rVV10 in our DFT code relaxed, mostly from a learned potential's proposal. Each element's binding energies are tied to one measured line, so the functionals' agreement on their size shows little, and it's their changes between members that test them. The runs have a frozen core, and on our test molecules r²SCAN's 2p shifts of Al, Si, P and S were on average 6 to 7% larger than all-electron PySCF's, by up to 0.6 eV, and some metals' were off by as large a share or more. A small shift whose initial- and final-state parts nearly cancel can be off by a larger one. A member with unlike atoms of an element gives the sort that its note names. Unless the quantity names an element, that atom can be of another element from one member to the next, as the one that binds comes first. Outside metals each face has its own zero, its vacuum level, so a change of binding energy between faces includes that of their potentials, and spectra wouldn't show it as it stands. Members can differ in their site and coverage, and their own records have the known errors."], "members": [{"member": "bare rutile TiO₂(110)", "note": "2p3/2 of Si in C3H9Si, bonded to 3 C, and to O of the surface; its sort is unchecked against measurements", "r²SCAN": 106.1, "HSE06": 106.17, "PBEsol": 106.04}, {"member": "bare anatase TiO₂(101)", "note": "2p3/2 of Si in C3H9Si, bonded to 3 C, and to O of the surface; its sort is unchecked against measurements", "r²SCAN": 106.28, "HSE06": 106.35, "PBEsol": 106.21}], "agreement": {"margin": 0.1, "all methods": {"on_each_member's_sign": {"agree": 2, "disagree": 0}, "on_each_pair's_order": {"agree": 1, "disagree": 0}}, "HSE06 against r²SCAN": {"on_each_member's_sign": {"agree": 2, "disagree": 0}, "on_each_pair's_order": {"agree": 1, "disagree": 0}, "mean_difference": 0.07, "mean_absolute_difference_as_percent_of_the_mean_size": 0.1, "mean_absolute_difference_in_changes_between_members_as_percent_of_their_mean_size": 0.0}, "PBEsol against r²SCAN": {"on_each_member's_sign": {"agree": 2, "disagree": 0}, "on_each_pair's_order": {"agree": 1, "disagree": 0}, "mean_difference": -0.065, "mean_absolute_difference_as_percent_of_the_mean_size": 0.1, "mean_absolute_difference_in_changes_between_members_as_percent_of_their_mean_size": 5.6}}}, {"quantity": "shift from free SiMe3Cl's Si bonded to 3 C and Cl, in eV", "methods_and_checks": ["Plane-wave PAW DFT in VASP 6.6.1, as the difference of total energies with and without a core hole, corrected on a surface for the hole's periodic images. Each functional takes the same structure, which r²SCAN+rVV10 in our DFT code relaxed, mostly from a learned potential's proposal. Each element's binding energies are tied to one measured line, so the functionals' agreement on their size shows little, and it's their changes between members that test them. The runs have a frozen core, and on our test molecules r²SCAN's 2p shifts of Al, Si, P and S were on average 6 to 7% larger than all-electron PySCF's, by up to 0.6 eV, and some metals' were off by as large a share or more. A small shift whose initial- and final-state parts nearly cancel can be off by a larger one. A member with unlike atoms of an element gives the sort that its note names. Unless the quantity names an element, that atom can be of another element from one member to the next, as the one that binds comes first. Outside metals each face has its own zero, its vacuum level, so a change of binding energy between faces includes that of their potentials, and spectra wouldn't show it as it stands. Members can differ in their site and coverage, and their own records have the known errors."], "members": [{"member": "bare rutile TiO₂(110)", "note": "2p3/2 of Si in C3H9Si, bonded to 3 C, and to O of the surface; counted from free SiMe3Cl's Si bonded to 3 C and Cl; its sort is unchecked against measurements", "r²SCAN": -0.81, "HSE06": -0.78, "PBEsol": -0.85}, {"member": "bare anatase TiO₂(101)", "note": "2p3/2 of Si in C3H9Si, bonded to 3 C, and to O of the surface; counted from free SiMe3Cl's Si bonded to 3 C and Cl; its sort is unchecked against measurements", "r²SCAN": -0.64, "HSE06": -0.6, "PBEsol": -0.69}], "agreement": {"margin": 0.1, "all methods": {"on_each_member's_sign": {"agree": 2, "disagree": 0}, "on_each_pair's_order": {"agree": 1, "disagree": 0}}, "HSE06 against r²SCAN": {"on_each_member's_sign": {"agree": 2, "disagree": 0}, "on_each_pair's_order": {"agree": 1, "disagree": 0}, "mean_difference": 0.035, "mean_absolute_difference_as_percent_of_the_mean_size": 4.8, "mean_absolute_difference_in_changes_between_members_as_percent_of_their_mean_size": 5.9}, "PBEsol against r²SCAN": {"on_each_member's_sign": {"agree": 2, "disagree": 0}, "on_each_pair's_order": {"agree": 1, "disagree": 0}, "mean_difference": -0.045, "mean_absolute_difference_as_percent_of_the_mean_size": 6.2, "mean_absolute_difference_in_changes_between_members_as_percent_of_their_mean_size": 5.9}}}, {"quantity": "Cl 2p3/2 binding energy from the clean face's vacuum level, in eV", "methods_and_checks": ["Plane-wave PAW DFT in VASP 6.6.1, as the difference of total energies with and without a core hole, corrected on a surface for the hole's periodic images. Each functional takes the same structure, which r²SCAN+rVV10 in our DFT code relaxed, mostly from a learned potential's proposal. Each element's binding energies are tied to one measured line, so the functionals' agreement on their size shows little, and it's their changes between members that test them. The runs have a frozen core, and on our test molecules r²SCAN's 2p shifts of Al, Si, P and S were on average 6 to 7% larger than all-electron PySCF's, by up to 0.6 eV, and some metals' were off by as large a share or more. A small shift whose initial- and final-state parts nearly cancel can be off by a larger one. A member with unlike atoms of an element gives the sort that its note names. Unless the quantity names an element, that atom can be of another element from one member to the next, as the one that binds comes first. Outside metals each face has its own zero, its vacuum level, so a change of binding energy between faces includes that of their potentials, and spectra wouldn't show it as it stands. Members can differ in their site and coverage, and their own records have the known errors."], "members": [{"member": "bare rutile TiO₂(110)", "note": "2p3/2 of Cl, bonded to Ti of the surface; its sort is unchecked against measurements", "r²SCAN": 203.9, "HSE06": 203.98, "PBEsol": 203.9}, {"member": "bare anatase TiO₂(101)", "note": "2p3/2 of Cl, bonded to Ti of the surface; its sort is unchecked against measurements", "r²SCAN": 203.17, "HSE06": 203.2, "PBEsol": 203.22}], "agreement": {"margin": 0.1, "all methods": {"on_each_member's_sign": {"agree": 2, "disagree": 0}, "on_each_pair's_order": {"agree": 1, "disagree": 0}}, "HSE06 against r²SCAN": {"on_each_member's_sign": {"agree": 2, "disagree": 0}, "on_each_pair's_order": {"agree": 1, "disagree": 0}, "mean_difference": 0.055, "mean_absolute_difference_as_percent_of_the_mean_size": 0.0, "mean_absolute_difference_in_changes_between_members_as_percent_of_their_mean_size": 6.8}, "PBEsol against r²SCAN": {"on_each_member's_sign": {"agree": 2, "disagree": 0}, "on_each_pair's_order": {"agree": 1, "disagree": 0}, "mean_difference": 0.025, "mean_absolute_difference_as_percent_of_the_mean_size": 0.0, "mean_absolute_difference_in_changes_between_members_as_percent_of_their_mean_size": 6.8}}}, {"quantity": "shift from free SiMe3Cl's Cl bonded to Si, in eV", "methods_and_checks": ["Plane-wave PAW DFT in VASP 6.6.1, as the difference of total energies with and without a core hole, corrected on a surface for the hole's periodic images. Each functional takes the same structure, which r²SCAN+rVV10 in our DFT code relaxed, mostly from a learned potential's proposal. Each element's binding energies are tied to one measured line, so the functionals' agreement on their size shows little, and it's their changes between members that test them. The runs have a frozen core, and on our test molecules r²SCAN's 2p shifts of Al, Si, P and S were on average 6 to 7% larger than all-electron PySCF's, by up to 0.6 eV, and some metals' were off by as large a share or more. A small shift whose initial- and final-state parts nearly cancel can be off by a larger one. A member with unlike atoms of an element gives the sort that its note names. Unless the quantity names an element, that atom can be of another element from one member to the next, as the one that binds comes first. Outside metals each face has its own zero, its vacuum level, so a change of binding energy between faces includes that of their potentials, and spectra wouldn't show it as it stands. Members can differ in their site and coverage, and their own records have the known errors."], "members": [{"member": "bare rutile TiO₂(110)", "note": "2p3/2 of Cl, bonded to Ti of the surface; counted from free SiMe3Cl's Cl bonded to Si; its sort is unchecked against measurements", "r²SCAN": -1.42, "HSE06": -1.32, "PBEsol": -1.42}, {"member": "bare anatase TiO₂(101)", "note": "2p3/2 of Cl, bonded to Ti of the surface; counted from free SiMe3Cl's Cl bonded to Si; its sort is unchecked against measurements", "r²SCAN": -2.15, "HSE06": -2.1, "PBEsol": -2.1}], "agreement": {"margin": 0.1, "all methods": {"on_each_member's_sign": {"agree": 2, "disagree": 0}, "on_each_pair's_order": {"agree": 1, "disagree": 0}}, "HSE06 against r²SCAN": {"on_each_member's_sign": {"agree": 2, "disagree": 0}, "on_each_pair's_order": {"agree": 1, "disagree": 0}, "mean_difference": 0.075, "mean_absolute_difference_as_percent_of_the_mean_size": 4.2, "mean_absolute_difference_in_changes_between_members_as_percent_of_their_mean_size": 6.8}, "PBEsol against r²SCAN": {"on_each_member's_sign": {"agree": 2, "disagree": 0}, "on_each_pair's_order": {"agree": 1, "disagree": 0}, "mean_difference": 0.025, "mean_absolute_difference_as_percent_of_the_mean_size": 1.4, "mean_absolute_difference_in_changes_between_members_as_percent_of_their_mean_size": 6.8}}}, {"quantity": "C 1s binding energy from the clean face's vacuum level, in eV", "methods_and_checks": ["Plane-wave PAW DFT in VASP 6.6.1, as the difference of total energies with and without a core hole, corrected on a surface for the hole's periodic images. Each functional takes the same structure, which r²SCAN+rVV10 in our DFT code relaxed, mostly from a learned potential's proposal. Each element's binding energies are tied to one measured line, so the functionals' agreement on their size shows little, and it's their changes between members that test them. The runs have a frozen core, and on our test molecules r²SCAN's 2p shifts of Al, Si, P and S were on average 6 to 7% larger than all-electron PySCF's, by up to 0.6 eV, and some metals' were off by as large a share or more. A small shift whose initial- and final-state parts nearly cancel can be off by a larger one. A member with unlike atoms of an element gives the sort that its note names. Unless the quantity names an element, that atom can be of another element from one member to the next, as the one that binds comes first. Outside metals each face has its own zero, its vacuum level, so a change of binding energy between faces includes that of their potentials, and spectra wouldn't show it as it stands. Members can differ in their site and coverage, and their own records have the known errors."], "members": [{"member": "bare rutile TiO₂(110)", "note": "1s of C in C3H9Si, bonded to 3 H and Si; the mean of 2 at 289.12 and 1 at 289.53 in r²SCAN; its sort is unchecked against measurements", "r²SCAN": 289.26, "HSE06": 289.32, "PBEsol": 289.28}, {"member": "bare anatase TiO₂(101)", "note": "1s of C in C3H9Si, bonded to 3 H and Si; its sort is unchecked against measurements", "r²SCAN": 289.31, "HSE06": 289.37, "PBEsol": 289.32}], "agreement": {"margin": 0.1, "all methods": {"on_each_member's_sign": {"agree": 2, "disagree": 0}, "on_each_pair's_order": {"agree": 0, "disagree": 0, "too_close_to_tell": 1}}, "HSE06 against r²SCAN": {"on_each_member's_sign": {"agree": 2, "disagree": 0}, "on_each_pair's_order": {"agree": 0, "disagree": 0, "too_close_to_tell": 1}, "mean_difference": 0.06, "mean_absolute_difference_as_percent_of_the_mean_size": 0.0, "mean_absolute_difference_in_changes_between_members_as_percent_of_their_mean_size": null}, "PBEsol against r²SCAN": {"on_each_member's_sign": {"agree": 2, "disagree": 0}, "on_each_pair's_order": {"agree": 0, "disagree": 0, "too_close_to_tell": 1}, "mean_difference": 0.015, "mean_absolute_difference_as_percent_of_the_mean_size": 0.0, "mean_absolute_difference_in_changes_between_members_as_percent_of_their_mean_size": null}}}, {"quantity": "shift from free SiMe3Cl's C bonded to 3 H and Si, in eV", "methods_and_checks": ["Plane-wave PAW DFT in VASP 6.6.1, as the difference of total energies with and without a core hole, corrected on a surface for the hole's periodic images. Each functional takes the same structure, which r²SCAN+rVV10 in our DFT code relaxed, mostly from a learned potential's proposal. Each element's binding energies are tied to one measured line, so the functionals' agreement on their size shows little, and it's their changes between members that test them. The runs have a frozen core, and on our test molecules r²SCAN's 2p shifts of Al, Si, P and S were on average 6 to 7% larger than all-electron PySCF's, by up to 0.6 eV, and some metals' were off by as large a share or more. A small shift whose initial- and final-state parts nearly cancel can be off by a larger one. A member with unlike atoms of an element gives the sort that its note names. Unless the quantity names an element, that atom can be of another element from one member to the next, as the one that binds comes first. Outside metals each face has its own zero, its vacuum level, so a change of binding energy between faces includes that of their potentials, and spectra wouldn't show it as it stands. Members can differ in their site and coverage, and their own records have the known errors."], "members": [{"member": "bare rutile TiO₂(110)", "note": "1s of C in C3H9Si, bonded to 3 H and Si; the mean of 2 at -1.02 and 1 at -0.61 in r²SCAN; counted from free SiMe3Cl's C bonded to 3 H and Si; its sort is unchecked against measurements", "r²SCAN": -0.89, "HSE06": -0.85, "PBEsol": -0.91}, {"member": "bare anatase TiO₂(101)", "note": "1s of C in C3H9Si, bonded to 3 H and Si; counted from free SiMe3Cl's C bonded to 3 H and Si; its sort is unchecked against measurements", "r²SCAN": -0.84, "HSE06": -0.8, "PBEsol": -0.87}], "agreement": {"margin": 0.1, "all methods": {"on_each_member's_sign": {"agree": 2, "disagree": 0}, "on_each_pair's_order": {"agree": 0, "disagree": 0, "too_close_to_tell": 1}}, "HSE06 against r²SCAN": {"on_each_member's_sign": {"agree": 2, "disagree": 0}, "on_each_pair's_order": {"agree": 0, "disagree": 0, "too_close_to_tell": 1}, "mean_difference": 0.04, "mean_absolute_difference_as_percent_of_the_mean_size": 4.6, "mean_absolute_difference_in_changes_between_members_as_percent_of_their_mean_size": null}, "PBEsol against r²SCAN": {"on_each_member's_sign": {"agree": 2, "disagree": 0}, "on_each_pair's_order": {"agree": 0, "disagree": 0, "too_close_to_tell": 1}, "mean_difference": -0.025, "mean_absolute_difference_as_percent_of_the_mean_size": 2.9, "mean_absolute_difference_in_changes_between_members_as_percent_of_their_mean_size": null}}}, {"quantity": "shift from the substrate's own line, of a surface atom that the species has changed, in eV", "methods_and_checks": ["Plane-wave PAW DFT in VASP 6.6.1, as the difference of total energies with and without a core hole, corrected on a surface for the hole's periodic images. Each functional takes the same structure, which r²SCAN+rVV10 in our DFT code relaxed, mostly from a learned potential's proposal. Each element's binding energies are tied to one measured line, so the functionals' agreement on their size shows little, and it's their changes between members that test them. The runs have a frozen core, and on our test molecules r²SCAN's 2p shifts of Al, Si, P and S were on average 6 to 7% larger than all-electron PySCF's, by up to 0.6 eV, and some metals' were off by as large a share or more. A small shift whose initial- and final-state parts nearly cancel can be off by a larger one. A member with unlike atoms of an element gives the sort that its note names. Unless the quantity names an element, that atom can be of another element from one member to the next, as the one that binds comes first. Outside metals each face has its own zero, its vacuum level, so a change of binding energy between faces includes that of their potentials, and spectra wouldn't show it as it stands. Members can differ in their site and coverage, and their own records have the known errors."], "members": [{"member": "bare rutile TiO₂(110)", "note": "2p3/2 of surface Ti bonded to 5 O, and to Cl of the species; its own record has a doubt; its sort is unchecked against measurements. Its energy was slow to settle, probably as electrons drifted into a level that the hole pulls down, so every functional's value may include some or all of that transfer.", "HSE06": 0.17, "PBEsol": 0.19}, {"member": "bare anatase TiO₂(101)", "note": "2p3/2 of surface Ti bonded to 5 O, and to Cl of the species; its sort is unchecked against measurements", "r²SCAN": -0.07, "HSE06": -0.16, "PBEsol": -0.06}]}]}